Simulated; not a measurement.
{"formula": "Ca2MnAs2", "space_group": "Ibam", "property": "band gap and magnetic moments under pressure", "method": {"name": "r²SCAN, from cells of slightly less and more volume with the shape and atoms relaxed, at 0 K", "program": "dft", "known_error": "In our tests of r²SCAN on nine mostly stiff crystals without moments, the gap's dE/d ln V was on average 1.0 eV from the measured one and its dE/dP 7 meV per GPa, though a soft crystal's error per GPa can be many times that, and those tests say nothing of a magnet's slopes."}, "notes": ["The remaining notes are on the crystal's structure and ground state.", "r²SCAN can choose the wrong magnetic order, or give one to a crystal that really has none."], "caution": "The crystal's structure or ground state is in some doubt; see the notes after the results.", "structure": {"cell": {"a": 6.591, "b": 12.15, "c": 6}, "sites": [["Ca", "8j", 0.1796, 0.3583, 0], ["Mn", "4a", 0, 0, 0.25], ["As", "8j", 0.2259, 0.1148, 0]], "relaxed_in": "r²SCAN", "starting_structure": "a calculated one from the Alexandria database"}, "values": {"gap_slope_with_pressure_meV_per_GPa": -35.7, "gap_slope_with_log_volume_eV": 1.92, "least_direct_gap_slope_with_log_volume_eV": 1.33, "log_moment_slope_with_log_volume": 0.31, "hydrostatic_bulk_modulus_GPa": 53.9}, "ground_state": {"method": "r²SCAN", "program": "dft", "energy_above_hull_meV_per_atom": 0, "band_gap_eV": 1.39, "magnetic_order": "antiferromagnetic"}, "notes_on_the_results": {"notes": ["With 2% less and more volume (steps of 0.02 in ln V), and the shape and atoms relaxed, in the same magnetic order, the pressure changes by +1.12 and −1.03 GPa, which is a bulk modulus of 53.9 GPa. Each 1% of volume changes a by 0.47%, b by 0.23% and c by 0.30%.", "The r²SCAN gap changes by −39 meV when squeezed and by +38 meV when stretched, so dE/d ln V is 1.92 eV and dE/dP is −35.7 meV per GPa.", "The least direct gap changes by −27 meV when squeezed and by +26 meV when stretched, so its dE/d ln V is 1.33 eV and its dE/dP is −24.7 meV per GPa.", "The integral of the spin density's size, which is 0.91 μB per atom, changes by −0.64% when squeezed and by +0.60% when stretched, so d ln m/d ln V is 0.31.", "The remaining notes are on the crystal's structure and ground state.", "Without a U, the gap in r²SCAN of a compound with moments on an open d shell can be several times too narrow."]}, "run_times": {"this_property": ["r²SCAN relaxation in a fixed cell, 7 runs (20 atoms, 98 k-points, spin-polarised): from 36 s (1 step) to 78 s (4 steps) on 16 vCPUs (AMD EPYC), summing to 5.5 min.", "r²SCAN single point with band energies, 3 runs (20 atoms, 98 k-points, spin-polarised): from 29 s to 38 s (both of those: bands at 32 k-points) on 16 vCPUs (AMD EPYC), summing to 1.7 min.", "Together these used 1.9 vCPU-hours."]}}